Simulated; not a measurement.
{"formula": "SrAu4Zn2Al", "space_group": "R-3m", "property": "Mössbauer parameters", "of": {"nucleus": "197Au"}, "method": {"name": "r²SCAN", "program": "dft", "known_error": "Those of linear gold(I) were 11 to 38% too small, and those of square-planar gold(III) up to 1.9 mm/s off, most of all where the measured one is near zero."}, "notes": ["Spin–orbit coupling is left out, which can move the gradients at and beside Au. In our tests it moved some heavy elements' by next to nothing, and Bi's in Bi₂Se₃ by over half.", "The line was fitted to shifts from −1.47 to +2.45 mm/s, so one outside that range may be further off."], "caution": "Some of these results are doubtful; see the notes after them.", "structure": {"cell": {"a": 4.421, "c": 27.826}, "sites": [["Sr", "3a", 0, 0, 0], ["Au", "6c", 0, 0, 0.1373], ["Au", "6c", 0, 0, 0.4061], ["Zn", "6c", 0, 0, 0.243], ["Al", "3b", 0, 0, 0.5]], "relaxed_in": "r²SCAN", "starting_structure": "a calculated one from the Alexandria database"}, "values": {"sites": {"Au1": {"isomer_shift_mm_per_s": null, "quadrupole_splitting_mm_per_s": 0.45, "Vzz_1e21_V_per_m2": 4.2, "asymmetry": 0, "Vzz_axis": "along c (towards a neighbouring Zn)"}, "Au2": {"isomer_shift_mm_per_s": null, "quadrupole_splitting_mm_per_s": 1.05, "Vzz_1e21_V_per_m2": 9.91, "asymmetry": 0, "Vzz_axis": "along c (towards a neighbouring Al)"}}}, "ground_state": {"method": "r²SCAN", "program": "dft", "energy_above_hull_meV_per_atom": 92, "magnetic_order": "none"}, "notes_on_the_results": {"notes": ["The parameters are for atoms at rest. Velocities are for the γ ray of 77.3 keV. The splitting has the sign of eQVzz, for the ground level's tabulated quadrupole moment Q of +547 mb (Stone, IAEA, INDC(NDS)-0833, 2021). A site's number counts its element's sites in the structure's order.", "At Au1 the isomer shift comes out as +2.52 mm/s.", "At Au2 the isomer shift comes out as +5.66 mm/s.", "At Au2, a coarser mesh of k-points changes the quadrupole splitting by 0.10 mm/s.", "By Löwdin's projections in the DFT code, Au1's d orbitals hold 9.70 electrons, and dxy + dx²−y² − (dxz + dyz)/2 − dz² is −0.05, with z along the axis of Vzz; Au2's d orbitals hold 9.71 electrons, and dxy + dx²−y² − (dxz + dyz)/2 − dz² is +0.03, with z along the axis of Vzz. These counts move charge from anions to cations, so they compare only between sites with like neighbours, and to about 0.03 electron. A positive imbalance makes Vzz more positive, but uneven p orbitals, which aren't counted, often outweigh it.", "The isomer shift is against a source in Pt, from the density at the nucleus by a straight line that is fitted to the measured shifts of 12 sites. It misses those by nearly a fifth of their range, so the shift isn't given as a value."]}, "run_times": {"this_property": ["r²SCAN single point with electric field gradients (8 atoms, 2,700 k-points): 65 s on 4 vCPUs (Intel Xeon).", "r²SCAN single point with electric field gradients on a coarser k-mesh as a check (8 atoms, 1,350 k-points): 32 s on 4 vCPUs (Intel Xeon).", "r²SCAN single point (8 atoms, 722 k-points): 29 s on 4 vCPUs (Intel Xeon).", "Together these used 8.4 vCPU-minutes."]}}